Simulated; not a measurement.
{"formula": "YbBiO2I", "space_group": "P2_1/m", "property": "spin–orbit splittings at the band edges", "method": {"name": "r²SCAN with spin–orbit coupling", "program": "dft", "known_error": "In our tests on 11 semiconductors with no atom heavier than tellurium, r²SCAN's split-off energies were typically 5% under the measured ones (in Carrier and Wei, arXiv:cond-mat/0403409), while its gaps are usually too narrow, and its spin splittings have had only one test against measurement (Sakano et al., arXiv:1205.3005)."}, "notes": ["The bands, and so the gap, were made self-consistent with spin–orbit coupling, with no atom moved.", "The ground state's gap with the coupling is from another run, whose band edges were sought in another way.", "The remaining notes are on the crystal's structure and ground state.", "r²SCAN binds trivalent Yb too weakly, by about 0.6 eV for each Yb atom beyond its usual error, and divalent YbCl₂ by 0.4, in our tests against measurement.", "r²SCAN puts ytterbium's filled 4f states too high, so the real gap may be much wider than r²SCAN's.", "The ground state's two gaps alone don't show whether spin–orbit coupling has inverted the bands."], "caution": "The crystal's structure or ground state is in some doubt; see the notes after the results.", "values": {"r²SCAN_gap_without_the_coupling_eV": 0.14, "r²SCAN_gap_with_the_coupling_eV": 0.0}, "structure": {"cell": {"a": 7.282, "b": 4.131, "c": 7.859, "beta": 104.58}, "sites": [["Yb", "2e", 0.1552, 0.25, 0.4208], ["Bi", "2e", 0.1535, 0.25, 0.904], ["O", "2e", 0.9887, 0.25, 0.1127], ["O", "2e", 0.988, 0.25, 0.6354], ["I", "2e", 0.5495, 0.25, 0.2936]], "relaxed_in": "r²SCAN", "starting_structure": "a calculated one from the Open Quantum Materials Database"}, "ground_state": {"method": "r²SCAN", "program": "dft", "energy_above_hull_meV_per_atom": 173, "magnetic_order": "none"}, "notes_on_the_results": {"notes": ["With the coupling any gap is under 0.05 eV in this functional, so there are no band edges to tell of.", "The remaining notes are on the crystal's structure and ground state.", "Another structure of this formula, one built by analogy with a form of CaBiO₂I, in space group I4mm, lies 20 meV per atom below the crystal."]}, "run_times": {"this_property": ["r²SCAN+SOC single point with band energies (10 atoms, 72 k-points, with a search for the band edges over many further k-points): 23 s on 16 vCPUs (Intel Xeon)."]}}